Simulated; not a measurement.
{"formula": "CsBe2(HPO4)(PO4)", "space_group": "P-1", "property": "relaxed structure and formation energy", "method": {"name": "r²SCAN", "program": "dft", "known_error": "On oxides and halides in our tests, it missed measured formation enthalpies by 0.07 eV per atom and volumes by 1% on average. Its competing phases and elements may have used any of our builds. Put on one zero, their energies agreed within 0.13 meV per atom in nine of ten, but about one magnetic run in fifty ended in another state."}, "notes": ["A learned potential took the relaxation's first steps, and DFT finished it. No distortion of lower symmetry was looked for, except any that an order of spins or orbitals brings, so the crystal may be unstable against one.", "The hull is built from a list of measured and predicted phases of these elements, in the same method. Most of those were relaxed by a learned potential and then loosely by DFT, which in a few left the potential's cell as it was.", "A label such as Cs1 counts that element's sites, in the structure's order.", "The formation energy is relative to bcc Cs, hcp Be, H₂ molecules, black P (measured enthalpies usually start from red P or else from white P, which lies higher) and O₂ molecules.", "Our list of phases has no other structure of this formula, so none was compared.", "The gap in r²SCAN is typically 20 to 30% too narrow, by our tests."], "structure": {"cell": {"a": 4.896, "b": 10.746, "c": 13.047, "alpha": 92.51, "beta": 92.49, "gamma": 91}, "sites": [["Cs", "2i", 0.2337, 0.2445, 0.3292], ["Cs", "2i", 0.2455, 0.7778, 0.1548], ["Be", "2i", 0.1659, 0.4317, 0.0429], ["Be", "2i", 0.2203, 0.9533, 0.8718], ["Be", "2i", 0.2877, 0.3314, 0.6644], ["Be", "2i", 0.316, 0.9351, 0.4626], ["H", "2i", 0.2303, 0.5034, 0.5493], ["H", "2i", 0.3311, 0.7251, 0.845], ["P", "2i", 0.1869, 0.0563, 0.6628], ["P", "2i", 0.2216, 0.6692, 0.457], ["P", "2i", 0.2778, 0.1534, 0.0425], ["P", "2i", 0.326, 0.5209, 0.84], ["O", "2i", 0.0809, 0.3651, 0.568], ["O", "2i", 0.091, 0.0957, 0.1187], ["O", "2i", 0.1106, 0.9733, 0.373], ["O", "2i", 0.1521, 0.517, 0.937], ["O", "2i", 0.1965, 0.288, 0.0218], ["O", "2i", 0.2301, 0.1922, 0.6986], ["O", "2i", 0.2257, 0.4226, 0.7619], ["O", "2i", 0.2591, 0.8014, 0.5029], ["O", "2i", 0.2731, 0.9718, 0.7485], ["O", "2i", 0.2746, 0.0814, 0.939], ["O", "2i", 0.2741, 0.652, 0.7955], ["O", "2i", 0.3112, 0.5884, 0.5501], ["O", "2i", 0.3628, 0.0324, 0.5664], ["O", "2i", 0.3748, 0.4927, 0.1277], ["O", "2i", 0.3972, 0.645, 0.3657], ["O", "2i", 0.4254, 0.8417, 0.9095]], "relaxed_in": "r²SCAN", "before_relaxation": {"source": "a calculated one from the Materials Project", "space_group": "P-1", "cell": {"a": 4.969, "b": 10.848, "c": 13.258, "alpha": 92.96, "beta": 92.86, "gamma": 91.04}, "sites": [["Cs", "2i", 0.2309, 0.2423, 0.3279], ["Cs", "2i", 0.245, 0.7786, 0.1557], ["Be", "2i", 0.1676, 0.4325, 0.0417], ["Be", "2i", 0.2246, 0.9537, 0.8722], ["Be", "2i", 0.2845, 0.3315, 0.6649], ["Be", "2i", 0.314, 0.9355, 0.4627], ["H", "2i", 0.237, 0.5054, 0.5477], ["H", "2i", 0.3381, 0.7236, 0.8464], ["P", "2i", 0.1896, 0.0553, 0.6622], ["P", "2i", 0.2259, 0.6688, 0.4545], ["P", "2i", 0.2727, 0.1542, 0.0433], ["P", "2i", 0.3239, 0.518, 0.8424], ["O", "2i", 0.0741, 0.3673, 0.571], ["O", "2i", 0.0804, 0.0982, 0.1167], ["O", "2i", 0.1035, 0.9762, 0.3767], ["O", "2i", 0.1439, 0.5144, 0.9361], ["O", "2i", 0.1953, 0.2886, 0.0221], ["O", "2i", 0.2289, 0.1916, 0.697], ["O", "2i", 0.2286, 0.4192, 0.7641], ["O", "2i", 0.2621, 0.8013, 0.4997], ["O", "2i", 0.2695, 0.9733, 0.7492], ["O", "2i", 0.2766, 0.0816, 0.9405], ["O", "2i", 0.2792, 0.6486, 0.7978], ["O", "2i", 0.3162, 0.5905, 0.5483], ["O", "2i", 0.3709, 0.0285, 0.5688], ["O", "2i", 0.3818, 0.497, 0.1216], ["O", "2i", 0.4035, 0.6439, 0.3653], ["O", "2i", 0.4355, 0.8419, 0.9049]]}}, "values": {"formation_energy_eV_per_atom": -2.528, "energy_above_hull_meV_per_atom": 0, "cohesive_energy_eV_per_atom": 5.39, "band_gap_eV": 6.44, "gap_is_direct": true, "least_direct_gap_eV": 6.44, "density_g_per_cm3": 3.32, "volume_Å3_per_atom": 12.23, "magnetic_order": "none", "dimensions_of_bonding": 3, "is_polar": false, "nearest_neighbours_Å": {"H–O": 0.99, "P–O": 1.5, "Be–O": 1.57, "Cs–O": 3.05}, "neighbours": {"Cs1": "12 O at 3.05 to 3.69 Å [3 more O at 3.87 to 3.96 Å]", "Cs2": "17 O at 3.09 to 3.94 Å and 1 Be at 3.47 Å [1 more O at 4.16 Å]", "Be1, Be2, Be3 and Be4": "4 O at 1.57 to 1.69 Å [BeO₄ tetrahedron, angles 86 to 118°]", "H1 and H2": "1 O at 0.99 to 1.02 Å, facing 1 O at 1.53 to 1.68 Å (O–H···O 171 to 174°)", "P1, P2, P3 and P4": "4 O at 1.50 to 1.58 Å", "O1, O7, O14 and O15": "1 P at 1.50 to 1.54 Å, 1 Be at 1.59 to 1.64 Å and 1 Cs at 3.15 to 3.44 Å", "O2, O3 and O5": "1 P at 1.52 to 1.54 Å, 1 Be at 1.57 to 1.62 Å and 2 Cs (1 at 3.05 to 3.16 and 1 at 3.56 to 3.71 Å)", "O4 and O13": "1 P at 1.56 to 1.57 Å and 2 Be at 1.67 to 1.69 Å", "O6, O8 and O10": "1 P at 1.52 to 1.53 Å, 1 Be at 1.58 to 1.61 Å and 2 Cs at 3.09 to 3.37 Å", "O9": "1 P at 1.52 Å, 1 Be at 1.66 Å and 3 Cs (1 at 3.46, 1 at 3.53 and 1 at 3.69 Å)", "O11": "1 H at 1.02 Å, 1 P at 1.57 Å and 2 Cs at 3.16 and 3.18 Å", "O12": "1 H at 0.99 Å, 1 P at 1.58 Å and 2 Cs at 3.16 and 3.62 Å", "O16": "1 H at 1.53 Å (bonded to another atom), 1 P at 1.56 Å, 1 Be at 1.66 Å and 1 Cs at 3.45 Å"}, "shortest_distances_of_other_pairs_Å": {"Be–Be": 2.41, "Cs–P": 3.64}, "lowest_mixture_of_other_formulas": [{"formula": "CsBePO4", "space_group": "Pnma", "share_of_atoms": 0.375, "formation_energy_eV_per_atom": -2.694, "structure_is_from": "the Materials Project"}, {"formula": "Be3(PO4)2·2H2O", "space_group": "C2/c", "share_of_atoms": 0.339, "formation_energy_eV_per_atom": -2.207, "structure_is_from": "the Materials Project"}, {"formula": "CsBe2P3O10", "space_group": "C2/c", "share_of_atoms": 0.286, "formation_energy_eV_per_atom": -2.628, "structure_is_by_analogy": true}], "energy_above_that_mixture_meV_per_atom": -18}, "notes_on_the_results": {"notes": ["Through their 4 O, Be1 and Be4 each share an edge with 1 Be, and corners with 4 P. Through their 4 O, Be2 and Be3 each share corners with 4 P. Through its 4 O, P1 shares corners with 5 Be. Through its 4 O, P2 shares corners with 3 Be. Through their 4 O, P3 and P4 each share corners with 4 Be. That count leaves out Cs.", "The relaxed crystal is itself among the listed phases, one from the Materials Project, and the Materials Project or the COD lists a sample in its space group.", "No moments survive from a start with parallel spins.", "The band gap is direct, at Γ."]}, "run_times": {"relaxation_and_ground_state": ["The learned potential PET-MAD, first guess at the structure, which DFT may not use (56 atoms): 17 s on 4 vCPUs (Intel Xeon).", "r²SCAN single point, 2 runs (56 atoms): 21 s (16 k-points, spin-polarised) and 23 s (64 k-points) on 16 vCPUs (AMD EPYC).", "r²SCAN relaxation (56 atoms, 16 k-points, 5 steps): 22 s on 16 vCPUs (AMD EPYC).", "r²SCAN single point with band energies, 2 runs (56 atoms, 16 k-points): 23 s (bands at 29 k-points) and 32 s (bands at 56 k-points) on 16 vCPUs (AMD EPYC).", "Together these used 33 vCPU-minutes."]}}